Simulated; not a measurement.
{"series": "on bare amorphous InGaZnO₄: ZrL₄ dissociates at its bond to L", "what_changes": "the ligand L", "about": "These values are gathered from the members' own records, and the series may have further members that aren't given here. A pair of members is compared in the methods that have both. The methods disagree on it if two put it in opposite orders, each by more than any stated margin, and it's otherwise too close to tell if one is within that margin. Signs are counted likewise. A percentage is null where the mean size is within the margin. Agreement between methods doesn't show that they're right.", "quantities": [{"quantity": "the adsorption energy, in eV", "methods_and_checks": ["Plane-wave PAW DFT on slabs in VASP 6.6.1, with no zero-point terms. A learned potential proposed the structures, r²SCAN+rVV10 converged them, and any other method is a single point on those. This sort of step missed our check against measurements. Against 2 measured activation energies of water's and methanol's sticking on Si(001), with zero-point terms added, r²SCAN+rVV10 was off by 0.45 eV on average (123% of their mean size), and too low in each. On the same structures the error was 0.27 eV (74%) in HSE06-D3(BJ), 0.33 eV (92%) in rev-vdW-DF2, 0.15 eV (40%) in RPBE. An apparent activation energy of sticking is only a rough measure of the saddle's energy from the gas. No precursor was checked. These checks, and any counts of repeated searches, are from calculations in our DFT code, another code. On our DFT code's structures for 81 cases, VASP's barriers and energies differed from that code's by a mean 0.016 eV in r²SCAN+rVV10 (1.4% of their mean size), by 0.009 eV or less in HSE06-D3(BJ) and RPBE (under 1%), and by 0.031 eV in rev-vdW-DF2 (3%). In the 38 quickest of 64 cases that were repeated whole, r²SCAN+rVV10's values differed by a median 0.013 eV (1%). But three of those searches ended with another path or site, and had values up to fourfold, or 1.5 eV, apart. RPBE has no dispersion term, so can put a state that dispersion binds, as it does a large adsorbed molecule, far too high. The methods' agreement is therefore also counted without it."], "members": [{"member": "Cl", "note": "It lies at whichever site of one amorphous patch its own search chose, so a difference from another member can be that of their sites.", "r²SCAN+rVV10": -3.79, "HSE06-D3(BJ)": -3.86, "rev-vdW-DF2": -3.23, "RPBE": -1.52}, {"member": "NMe₂", "note": "Its own record lists a doubt. It lies at whichever site of one amorphous patch its own search chose, so a difference from another member can be that of their sites.", "r²SCAN+rVV10": -4.49, "HSE06-D3(BJ)": -4.32, "rev-vdW-DF2": -3.71, "RPBE": -0.48}], "agreement": {"margin": 0.03, "all methods but RPBE": {"on_each_member's_sign": {"agree": 2, "disagree": 0}, "on_each_pair's_order": {"agree": 1, "disagree": 0}}, "all methods": {"on_each_member's_sign": {"agree": 2, "disagree": 0}, "on_each_pair's_order": {"agree": 0, "disagree": 1}}, "HSE06-D3(BJ) against r²SCAN+rVV10": {"on_each_member's_sign": {"agree": 2, "disagree": 0}, "on_each_pair's_order": {"agree": 1, "disagree": 0}, "mean_difference": 0.05, "mean_absolute_difference_as_percent_of_the_mean_size": 2.9, "mean_absolute_difference_in_changes_between_members_as_percent_of_their_mean_size": 34.3}, "rev-vdW-DF2 against r²SCAN+rVV10": {"on_each_member's_sign": {"agree": 2, "disagree": 0}, "on_each_pair's_order": {"agree": 1, "disagree": 0}, "mean_difference": 0.67, "mean_absolute_difference_as_percent_of_the_mean_size": 16.2, "mean_absolute_difference_in_changes_between_members_as_percent_of_their_mean_size": 31.4}, "RPBE against r²SCAN+rVV10": {"on_each_member's_sign": {"agree": 2, "disagree": 0}, "on_each_pair's_order": {"agree": 0, "disagree": 1}, "mean_difference": 3.14, "mean_absolute_difference_as_percent_of_the_mean_size": 75.8, "mean_absolute_difference_in_changes_between_members_as_percent_of_their_mean_size": 248.6}}}, {"quantity": "the reaction energy, in eV", "methods_and_checks": ["Plane-wave PAW DFT on slabs in VASP 6.6.1, with no zero-point terms. A learned potential proposed the structures, r²SCAN+rVV10 converged them, and any other method is a single point on those. This sort of step missed our check against measurements. Against 2 measured activation energies of water's and methanol's sticking on Si(001), with zero-point terms added, r²SCAN+rVV10 was off by 0.45 eV on average (123% of their mean size), and too low in each. On the same structures the error was 0.27 eV (74%) in HSE06-D3(BJ), 0.33 eV (92%) in rev-vdW-DF2, 0.15 eV (40%) in RPBE. An apparent activation energy of sticking is only a rough measure of the saddle's energy from the gas. No precursor was checked. These checks, and any counts of repeated searches, are from calculations in our DFT code, another code. On our DFT code's structures for 81 cases, VASP's barriers and energies differed from that code's by a mean 0.016 eV in r²SCAN+rVV10 (1.4% of their mean size), by 0.009 eV or less in HSE06-D3(BJ) and RPBE (under 1%), and by 0.031 eV in rev-vdW-DF2 (3%). In the 38 quickest of 64 cases that were repeated whole, r²SCAN+rVV10's values differed by a median 0.013 eV (1%). But three of those searches ended with another path or site, and had values up to fourfold, or 1.5 eV, apart. RPBE has no dispersion term, so can put a state that dispersion binds, as it does a large adsorbed molecule, far too high. The methods' agreement is therefore also counted without it."], "members": [{"member": "Cl", "note": "It lies at whichever site of one amorphous patch its own search chose, so a difference from another member can be that of their sites.", "r²SCAN+rVV10": -3.78, "HSE06-D3(BJ)": -4.03, "rev-vdW-DF2": -3.3, "RPBE": -2.05}, {"member": "NMe₂", "note": "Its own record lists a doubt. It lies at whichever site of one amorphous patch its own search chose, so a difference from another member can be that of their sites.", "r²SCAN+rVV10": -4.55, "HSE06-D3(BJ)": -4.65, "rev-vdW-DF2": -3.97, "RPBE": -1.35}], "agreement": {"margin": 0.03, "all methods but RPBE": {"on_each_member's_sign": {"agree": 2, "disagree": 0}, "on_each_pair's_order": {"agree": 1, "disagree": 0}}, "all methods": {"on_each_member's_sign": {"agree": 2, "disagree": 0}, "on_each_pair's_order": {"agree": 0, "disagree": 1}}, "HSE06-D3(BJ) against r²SCAN+rVV10": {"on_each_member's_sign": {"agree": 2, "disagree": 0}, "on_each_pair's_order": {"agree": 1, "disagree": 0}, "mean_difference": -0.175, "mean_absolute_difference_as_percent_of_the_mean_size": 4.2, "mean_absolute_difference_in_changes_between_members_as_percent_of_their_mean_size": 19.5}, "rev-vdW-DF2 against r²SCAN+rVV10": {"on_each_member's_sign": {"agree": 2, "disagree": 0}, "on_each_pair's_order": {"agree": 1, "disagree": 0}, "mean_difference": 0.53, "mean_absolute_difference_as_percent_of_the_mean_size": 12.7, "mean_absolute_difference_in_changes_between_members_as_percent_of_their_mean_size": 13.0}, "RPBE against r²SCAN+rVV10": {"on_each_member's_sign": {"agree": 2, "disagree": 0}, "on_each_pair's_order": {"agree": 0, "disagree": 1}, "mean_difference": 2.46, "mean_absolute_difference_as_percent_of_the_mean_size": 59.2, "mean_absolute_difference_in_changes_between_members_as_percent_of_their_mean_size": 190.9}}}]}